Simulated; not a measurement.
{"formula": "NdOF", "space_group": "R-3m", "property": "electric field gradients and quadrupole couplings", "method": {"name": "r²SCAN", "program": "our DFT code", "known_error": "In our tests on 74 crystals, 83 quadrupole couplings of various elements lay typically 10% from the measured ones, and within 25% four times in five, though small ones can be far off."}, "notes": ["The gradients are for atoms at rest. Vzz is the tensor's principal value of largest size. A coupling is the size of eQVzz/h, for the isotope's tabulated quadrupole moment Q (Stone, IAEA, INDC(NDS)-0833, 2021).", "Any hyperfine field from the 4f moments of Nd is left out.", "The remaining notes are on the crystal's structure and ground state.", "Nd is calculated as trivalent, with its 4f electrons held in the core, so their moment and levels are left out. Its PAW file is pslibrary's, regenerated with an added f projector that was set by agreement with VASP.", "The gap in r²SCAN is usually too narrow, but the 4f levels that are left out, above all Pr's and Tb's, can really lie inside a wide gap, and make the real one narrower still."], "values": {"sites": {"Nd": {"Vzz_1e21_V_per_m2": null}, "O": {"Vzz_1e21_V_per_m2": -0.37, "asymmetry": 0.0, "Vzz_axis": "along c (towards a neighbouring Nd)", "isotope": "17O", "quadrupole_coupling_size_MHz": 0.228, "highest_NQR_line_MHz": 0.068}, "F": {"Vzz_1e21_V_per_m2": 0.76, "asymmetry": 0.0}}}, "structure": {"cell": {"a": 3.967, "c": 19.748}, "sites": [["Nd", "6c", 0, 0, 0.242], ["O", "6c", 0, 0, 0.1216], ["F", "6c", 0, 0, 0.3698]], "relaxed_in": "r²SCAN", "starting_structure": "a measured one from the Crystallography Open Database"}, "ground_state": {"method": "r²SCAN", "program": "our DFT code", "energy_above_hull_meV_per_atom": 0, "magnetic_order_without_4f_moments": "none"}, "notes_on_the_results": {"notes": ["In 10²¹ V/m², Vzz comes out as +1.78 (asymmetry 0.00) at Nd. That isn't given as a value, since the 4f electrons are frozen as a round shell, which leaves out their own gradient.", "By Löwdin's projections, O's p orbital along the axis of Vzz holds 1.68 electrons, and the two across it 1.66 each on average. These counts move charge from anions to cations, so they compare only between sites with like neighbours, and to about 0.03 electron. In our tests an imbalance of under 0.2 electron followed the gradient poorly."]}, "run_times": {"this_property": ["Our DFT code, r²SCAN single point with electric field gradients (6 atoms, 500 k-points): 5 s on 4 vCPUs (AMD EPYC).", "Our DFT code, r²SCAN single point (6 atoms, 500 k-points): 6 s on 4 vCPUs (AMD EPYC).", "Together these used 44 vCPU-seconds."]}}